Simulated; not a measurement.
{"material": "amorphous As₁₇Ge₁₀Se₇₃", "family": "infrared chalcogenide glasses", "design": {"base": "Se", "second": "Ge", "second_percent": 10, "third": "As", "third_percent": 17, "fourth": null, "fourth_percent": 0}, "nominal_atomic_percent": {"As": 17.0, "Ge": 10.0, "Se": 73.0}, "method": "One cell of this glass, which learned potentials quenched from the melt and DFT then relaxed. One cell's values scatter about the glass's. The melts were cooled under a load, which was chosen to bring six trial glasses near their measured densities. So fast a quench leaves more disorder than a real glass has, and the composition may really crystallise or unmix. VASP then calculated the cells in r²SCAN+rVV10 at one k-point, without spin. A cell counts as relaxed if no force is over 0.15 eV/Å. A learned potential proposes how the ions follow a strain or a field, and directions in which it slides are pinned. That can leave one cell's modulus a fifth too high. The moduli are Voigt's averages, an upper bound. Neighbours are counted within 0.4 Å of the sum of their covalent radii but not across four-membered rings, and their means are over the atoms. The mean bond length averages each kind of bond's median. The formation energy is from the elements' crystals and molecules, whose runs had their own cutoff and k-meshes, with no correction. The electrons' responses are plain r²SCAN's. The spectrum is of independent electrons on a finer mesh, with the empty bands raised by HSE06's shift. Tauc's line is fitted where α is 100,000 to 400,000 per cm. The index is at 1550 nm, from that spectrum alone. The index leaves out the defects' absorption, below the Tauc gap or under 0.25 eV in r²SCAN. A nearly gapless cell's index can be a fifth from the others'.", "check_against_measurements": {"summary": "Against measurements on chalcogenide films and glasses, this method's mean error, and its root-mean-square error in a change, were: density 3% low and 4% (32 cases, and 1 with no value); Young's modulus 14% low and 20% (32 cases); index 7% high and 11% (18 cases); dielectric constant κ 4% high and 24% (8 cases, and 2 with no value); Tauc gap 22% low and 29% (27 cases). Over amorphous materials of all sorts, they were 1% high and 2% for 50 bond lengths, and 1% high and 13% for 53 coordination numbers. Between like materials the Tauc gap did no better than predicting no change. There were too few cases to judge dielectric constant κ. No formation energy or thermal conductivity was compared.", "properties": {"density": {"bar": "met", "least_change_taken_as_resolved": "10%"}, "Young's modulus": {"bar": "missed, with an error in a change of 20%, against a bar of 13% and 44% for predicting no change", "least_change_taken_as_resolved": "22%"}, "refractive index": {"bar": "missed, with an error in a change of 11%, against a bar of 3.5% and 22% for predicting no change", "least_change_taken_as_resolved": "13%"}, "mean bond length": {"bar": "missed, with an error in a change of 2.7% among films, against a bar of 2% and 22% for predicting no change", "least_change_taken_as_resolved": "4%"}, "mean coordination number": {"bar": "missed, with an error in a change of 13% (15% among films), against a bar of 10% and 69% for predicting no change", "least_change_taken_as_resolved": "17%"}}, "failed": {"Tauc gap, between like materials": "an error in a change of 29%, against a bar of 9% and 24% for predicting no change"}}, "atoms_in_the_cell": {"As": 16, "Ge": 10, "Se": 71}, "density_g_per_cm3": 4.195, "youngs_modulus_gpa": 12.391, "mean_coordination": 2.371, "mean_bond_length_angstrom": 2.402, "formation_energy_ev_per_atom": -0.048, "bulk_modulus_gpa": 10.241, "shear_modulus_gpa": 4.772, "failures": [], "structure_from_the_learned_potential": {"cubic_cell_side_angstrom": 14.338, "positions_angstrom": {"As": [[11.951, 6.416, 8.878], [8.773, 3.671, 1.464], [10.385, 9.306, 10.285], [14.179, 4.951, 13.825], [7.173, 8.306, 9.788], [5.484, 3.003, 3.342], [13.553, 6.373, 5.003], [7.36, 5.949, 4.593], [6.748, 13.68, 13.279], [12.987, 8.786, 13.855], [6.825, 3.853, 12.76], [1.551, 0.901, 12.349], [11.543, 2.615, 0.201], [2.178, 2.059, 7.131], [2.836, 5.666, 7.706], [13.034, 13.265, 4.0]], "Ge": [[5.677, 4.131, 6.55], [7.107, 11.081, 1.08], [8.523, 10.584, 4.023], [1.702, 0.467, 4.161], [8.12, 0.973, 10.919], [4.178, 1.699, 0.347], [2.751, 11.962, 6.462], [8.268, 11.183, 7.362], [1.539, 7.734, 0.821], [0.205, 9.354, 5.81]], "Se": [[13.664, 8.879, 11.532], [11.07, 4.226, 1.943], [2.413, 9.972, 5.179], [7.775, 5.218, 6.866], [0.121, 13.376, 11.844], [0.177, 7.316, 7.032], [12.086, 7.137, 11.238], [11.971, 0.884, 3.038], [5.742, 1.992, 5.553], [1.203, 4.202, 6.671], [1.943, 8.445, 9.634], [3.577, 13.567, 4.911], [1.248, 2.037, 9.332], [5.882, 5.058, 0.696], [1.958, 6.075, 9.906], [3.467, 8.043, 2.176], [2.386, 7.06, 13.014], [4.482, 11.944, 8.151], [0.289, 0.959, 5.995], [4.969, 2.305, 12.556], [10.452, 1.936, 6.27], [11.492, 3.43, 10.903], [7.676, 11.458, 13.191], [7.413, 3.087, 10.275], [6.263, 6.112, 9.809], [11.981, 11.454, 2.909], [12.296, 14.111, 12.523], [8.302, 12.443, 2.574], [6.29, 10.082, 4.755], [0.516, 9.869, 0.509], [4.761, 11.427, 1.408], [11.253, 10.519, 13.882], [10.928, 13.064, 10.856], [5.777, 0.997, 1.995], [10.408, 8.111, 8.167], [10.026, 0.417, 9.555], [8.003, 3.669, 3.772], [4.018, 9.029, 8.797], [4.308, 3.874, 8.456], [7.365, 8.744, 1.502], [9.938, 0.908, 4.106], [6.951, 9.232, 6.847], [9.379, 8.784, 2.757], [2.78, 0.485, 10.308], [11.317, 5.715, 5.732], [6.422, 13.634, 10.901], [4.948, 5.701, 4.881], [0.529, 13.639, 2.463], [12.15, 3.417, 5.985], [8.685, 8.194, 11.609], [10.98, 4.394, 13.035], [5.327, 9.528, 10.731], [8.686, 0.807, 13.228], [8.099, 5.829, 0.808], [13.953, 2.723, 0.333], [13.148, 8.573, 4.046], [10.209, 4.882, 9.613], [12.063, 12.373, 0.638], [4.382, 9.323, 0.432], [13.484, 11.191, 6.879], [2.72, 2.613, 3.608], [5.759, 5.917, 12.119], [8.855, 11.192, 9.614], [2.698, 3.362, 1.341], [2.186, 4.722, 13.166], [0.974, 12.048, 8.064], [10.032, 11.118, 5.758], [5.679, 13.934, 7.832], [2.904, 14.107, 14.008], [0.195, 5.983, 1.666], [7.519, 13.282, 6.52]]}}, "structure_relaxed_by_dft": {"cubic_cell_side_angstrom": 14.393, "positions_angstrom": {"As": [[12.018, 6.422, 9.122], [8.914, 3.705, 1.557], [10.338, 9.288, 10.48], [14.313, 5.025, 13.892], [7.148, 8.339, 9.843], [5.525, 2.971, 3.386], [13.366, 6.315, 4.915], [7.6, 5.787, 4.832], [6.928, 13.861, 13.312], [13.036, 9.066, 13.799], [6.807, 4.067, 12.815], [1.634, 0.957, 12.447], [11.714, 2.683, 0.351], [2.196, 1.91, 7.182], [2.883, 5.514, 7.677], [13.203, 13.19, 3.977]], "Ge": [[5.755, 3.983, 6.688], [7.15, 11.197, 1.114], [8.548, 10.63, 4.078], [1.751, 0.41, 4.057], [8.24, 1.061, 10.817], [4.34, 1.703, 0.306], [2.662, 11.968, 6.357], [8.308, 11.169, 7.449], [1.502, 7.937, 0.708], [0.07, 9.324, 5.791]], "Se": [[13.628, 9.193, 11.45], [11.183, 4.252, 2.126], [2.182, 10.063, 4.983], [7.938, 4.89, 7.053], [0.105, 13.457, 12.403], [0.175, 7.191, 6.848], [12.293, 7.193, 11.418], [12.148, 0.82, 3.133], [5.659, 1.889, 5.562], [1.324, 4.057, 6.551], [1.878, 8.352, 9.457], [3.613, 13.546, 4.815], [1.091, 1.783, 9.304], [5.973, 5.012, 0.668], [1.908, 5.991, 9.814], [3.571, 8.109, 1.864], [2.019, 7.279, 12.847], [4.385, 11.919, 8.081], [0.342, 0.89, 5.903], [5.101, 2.367, 12.567], [10.493, 1.821, 6.31], [11.374, 3.364, 11.091], [7.792, 11.606, 13.293], [7.436, 3.1, 10.114], [6.137, 6.184, 9.795], [11.99, 11.492, 2.877], [12.332, 14.382, 12.616], [8.306, 12.536, 2.672], [6.333, 10.095, 4.813], [0.492, 10.102, 0.494], [4.807, 11.559, 1.426], [11.244, 10.743, 13.87], [11.124, 13.235, 10.905], [5.86, 0.979, 2.018], [10.455, 8.121, 8.365], [10.173, 0.432, 9.486], [8.049, 3.504, 3.836], [3.982, 8.983, 8.733], [4.31, 3.743, 8.559], [7.355, 8.844, 1.503], [10.066, 0.848, 4.119], [6.99, 9.23, 6.908], [9.388, 8.879, 2.719], [2.78, 0.466, 10.37], [11.207, 5.695, 5.894], [6.543, 13.747, 10.944], [5.182, 5.698, 5.088], [0.559, 13.703, 2.335], [12.098, 3.419, 6.164], [8.563, 8.188, 11.733], [11.071, 4.428, 13.226], [5.221, 9.598, 10.663], [8.851, 0.946, 13.131], [8.13, 5.88, 1.023], [14.127, 2.829, 0.471], [12.987, 8.566, 4.065], [10.206, 4.981, 9.89], [11.93, 12.564, 0.705], [4.409, 9.569, 0.218], [13.434, 11.09, 7.013], [2.673, 2.61, 3.535], [5.577, 6.012, 12.084], [9.007, 11.246, 9.68], [2.856, 3.345, 1.263], [2.246, 4.95, 13.186], [0.941, 12.035, 8.015], [10.063, 11.144, 5.813], [5.638, 13.888, 7.901], [3.07, 14.169, 13.996], [0.22, 6.188, 1.648], [7.513, 13.262, 6.602]]}}, "run_times": ["melt and quench on a learned NEP in LAMMPS, and an anneal on PET-MAD-S 1.6, 6 runs (97 to 103 atoms): 718 to 913 s each on 4 vCPUs (AMD EPYC, Intel Xeon).", "r²SCAN+rVV10 relaxation in VASP, 6 runs (97 to 103 atoms): 572 to 2,299 s each on 16 vCPUs (AMD EPYC, Intel Xeon).", "r²SCAN response to a field in VASP, 4 runs (97 to 103 atoms): 2,281 to 2,802 s each on 16 vCPUs (AMD EPYC).", "r²SCAN+rVV10 force constants in VASP, 4 runs (97 to 103 atoms): 397 to 726 s each on 16 vCPUs (AMD EPYC, Intel Xeon).", "r²SCAN+rVV10 elastic constants in VASP, 6 runs (97 to 103 atoms): 616 to 2,345 s each on 16 vCPUs (AMD EPYC, Intel Xeon).", "HSE06 levels in VASP, 4 runs (97 to 103 atoms): 140 to 243 s each on 16 vCPUs (AMD EPYC, Intel Xeon).", "r²SCAN optical spectrum in VASP, 4 runs (97 to 103 atoms): 388 to 1,101 s each on 16 vCPUs (AMD EPYC, Intel Xeon)."]}